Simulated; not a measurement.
{"formula": "CsErCdTe3", "space_group": "Cmcm", "property": "point defect", "of": {"defect": "Te vacancy", "site": ["Te", "8f", 0, 0.3762, 0.5435]}, "method": {"name": "DD-RSH-CAM supercell at one k-point, with the atoms held where r²SCAN+rVV10 left them after a search in PBEsol, and corrected for its size", "program": "VASP 6.6.1, with our DFT code for the band gap and the permittivities, and pydefect 0.10.1 for the correction", "known_error": "Seven anion vacancies' levels were 0.2 eV from measured ones on average."}, "notes": ["Charges from +2 to 0 were calculated, in a supercell of 48 atoms whose images lie 10.7 Å apart. There, at one mean-value k-point, away from Γ, VASP relaxed seven defect structures with PBEsol, and then, with r²SCAN+rVV10, the best at each charge that the defect held. A relaxation stops, often at its first step in the second functional, once it is predicted to gain under 4 meV more in the first or 8 meV in the second, and that gain is counted. One that runs out of steps may have up to 50 meV left. The size correction (after Kumagai and Oba) uses a static permittivity of 7.3 to 14.3 by axis. Of two sites it is on the one that is lowest at a charge of +2, by 0.46 eV in PBEsol. Its other charges were started only there, and on another site its levels may differ.", "VASP then ran DD-RSH-CAM on three of the defect's structures and on the perfect cell, with the atoms held. Those are the states that were stable in r²SCAN or might become so, and the hybrid hasn't tested any other charge. The valence-band top is the perfect cell's highest level, moved by r²SCAN's step from its k-point to the true top, and the gap of 2.6 eV is DD-RSH-CAM's by our DFT code. These values leave out spin–orbit coupling, which narrows the ground state's gap by 0.26 eV. The 4f electrons of Er are held in the core, so any band edge, level or trapping that they would bring is left out. DD-RSH-CAM's share of exact exchange falls from 100% at short range to 16% at long range, which is the inverse of the crystal's electronic permittivity, and is half way between at 0.4 Å.", "The remaining notes are on the crystal's structure and ground state.", "Er is calculated as trivalent, with its 4f electrons held in the core, so their moment and levels are left out. Its PAW file is pslibrary's, regenerated with an added f projector that was set by agreement with VASP.", "The gap in r²SCAN+rVV10 is typically 20 to 30% too narrow, by our tests.", "With spin–orbit coupling a gap in r²SCAN+rVV10 is usually too narrow, so it needn't be nearer the real one than the gap without.", "The ground state's values with spin–orbit coupling are our DFT code's without it, plus the changes that VASP finds in r²SCAN, since our DFT code can't add it with our PAW files that hold 4f electrons in the core."], "caution": "Some of these results are doubtful; see the notes after them.", "structure": {"cell": {"a": 4.465, "b": 16.732, "c": 11.707}, "sites": [["Cs", "4c", 0, 0.2511, 0.25], ["Er", "4a", 0, 0, 0], ["Cd", "4c", 0, 0.5416, 0.25], ["Te", "4c", 0, 0.9362, 0.25], ["Te", "8f", 0, 0.3762, 0.5435]], "relaxed_in": "r²SCAN+rVV10", "starting_structure": "a measured one from the Crystallography Open Database"}, "values": {"host_band_gap_eV": 2.55, "stable_charges": [2, 0], "further_charges_may_be_stable": true, "transition_levels": [{"charges": "+2/0", "above_valence_band_eV": 0.9, "below_conduction_band_eV": 1.65}]}, "ground_state": {"method": "r²SCAN+rVV10", "program": "our DFT code", "energy_above_hull_meV_per_atom": 0, "magnetic_order_without_4f_moments": "none"}, "notes_on_the_results": {"notes": ["As the Fermi level rises through the gap, the defect's charge seems to go from +2 to 0. (+2/0) lies 0.90 eV above the valence-band top and 1.65 eV below the conduction-band bottom. It takes more than one electron at once, but there the charge +1 lies 0.00 eV higher, so near that a negative U isn't shown. No negative state was found to be stable in the gap.", "Counting from the valence-band top, the study from r²SCAN+rVV10's energies, in HSE06's gap of 2.2 eV, has (+2/+1) at 0.51 eV; (+1/0) at 0.54 eV. That puts (+2/+1) 1.69 eV and (+1/0) 1.66 eV below HSE06's conduction-band bottom.", "At a charge of +2, its nearest Cd (at first 2.78 Å away) moves about 0.8 Å outwards, and its 2 nearest Er (at first 3.09 Å away) move about 0.45 Å outwards. At a charge of 0, its nearest Cd (at first 2.78 Å away) moves about 0.9 Å inwards, and its 2 nearest Er (at first 3.09 Å away) move about 0.2 Å outwards.", "No run was made at a negative charge, since the search stops where PBEsol shows no level of the defect's own for more electrons, so such a state isn't ruled out.", "The study in r²SCAN has these doubts, which the hybrid hasn't tested. A separate search, for the crystal's doping limits, found this defect lower, with a formation energy at the valence-band top of 3.19 eV at a charge of −1 and 5.36 eV at −2, though perhaps on another site. So a stable charge or a level may be missing or wrong here.", "The remaining notes are on the crystal's structure and ground state.", "The ground state's band edges weren't searched for again with spin–orbit coupling, so its gap with that may be too wide."]}, "run_times": {"this_property": ["Our DFT code, r²SCAN DFPT permittivity and Born charges with their ground state (12 atoms, 48 k-points, 256-point k-mesh for the field's response in a reduced basis): 3.3 min on 16 vCPUs (AMD EPYC).", "Our DFT code, RPA@r²SCAN dielectric matrix at one q-point with its ground state (12 atoms, 3 k-points, 1,824 empty bands, 150 eV screening cutoff): 2.1 min on 16 vCPUs (Intel Xeon).", "Our DFT code, DD-RSH-CAM single point (12 atoms, 24 k-points): 4.5 min on 16 vCPUs (Intel Xeon).", "Our DFT code, DD-RSH-CAM's screened stand-in single point with band energies (12 atoms, 24 k-points, bands at 1 k-point): 2.8 min on 16 vCPUs (AMD EPYC).", "Our DFT code, r²SCAN single point, 2 runs (12 atoms): 7 s (24 k-points) and 13 s (120 k-points) on 4 vCPUs (AMD EPYC).", "Our DFT code, r²SCAN single point with band energies (12 atoms, 24 k-points, bands at 48 k-points): 9 s on 16 vCPUs (AMD EPYC).", "Our DFT code, r²SCAN single point with band energies, 2 runs (12 atoms): 7 s (24 k-points, bands at 8 k-points) and 11 s (81 k-points, bands at 4 k-points) on 4 vCPUs (AMD EPYC).", "Our DFT code, HSE06 single point with band energies (12 atoms, 24 k-points, bands at 1 k-point): 2.1 min on 16 vCPUs (Intel Xeon).", "Our DFT code, r²SCAN DFPT Γ-point phonons, permittivity and Born charges with their ground state (12 atoms, 48 k-points, 256-point k-mesh for the field's response in a reduced basis): 13 min on 16 vCPUs (Intel Xeon).", "pydefect, finite-size charge corrections, 9 runs: 2 to 3 s each on 4 vCPUs, summing to 20 s.", "Its runs, timed or not, include those on the perfect crystal, and the semilocal search for the defect's structures."]}}